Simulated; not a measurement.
{"material": "amorphous Si₉₅Al₅ oxynitride with 33% N", "nominal_atomic_percent": {"Al": 1.86, "N": 20.76, "O": 42.14, "Si": 35.25}, "how_its_cells_were_made": "The learned potential PET-MAD-S 1.6 cooled 6 melts of about 98 atoms (starting temperature 3700 to 4300 K) at 82 to 96 K/ps, with its pressure corrected to DFT's, to 45% of their starting temperature, and then to 300 K in a few ps. VASP, in r²SCAN+rVV10 without spin, then relaxed each glass's atoms and volume at 0 K. Springs kept the hot anions from pairing. So fast a quench leaves more disorder than a real glass has, and the composition may really crystallise or unmix.", "cell": "Number 1 of 6. One cell's values scatter about the glass's.", "atoms_in_the_cell": {"Al": 2, "N": 20, "O": 41, "Si": 34}, "structure": {"method": "A learned potential's quench, last relaxed in r²SCAN+rVV10 by our DFT code.", "cubic_cell_side_angstrom": 11.298, "positions_angstrom": {"Al": [[8.46, 1.72, 1.08], [6.74, 6.87, 9.08]], "N": [[0.75, 8.1, 5.97], [3.27, 5.51, 0.09], [7.62, 9.46, 4.39], [10.56, 3.42, 8.56], [6.26, 7.71, 5.52], [8.04, 5.68, 8.3], [10.69, 5.95, 7.25], [3.57, 8.67, 6.08], [9.47, 6.78, 0.95], [1.36, 10.57, 5.99], [10.25, 4.04, 0.52], [4.88, 8.79, 3.34], [10.58, 10.24, 4.51], [11.25, 3.44, 6.12], [6.67, 1.4, 1.28], [8.67, 2.39, 10.52], [9.57, 8.12, 2.94], [9.88, 8.05, 8.22], [9.27, 8.02, 5.63], [4.39, 2.02, 3.15]], "O": [[0.18, 1.94, 10.51], [9.74, 9.2, 0.17], [9.02, 2.58, 2.43], [7.72, 9.48, 7.33], [0.3, 1.4, 4.47], [10.44, 5.89, 9.9], [4.9, 3.36, 0.77], [6.76, 3.27, 8.62], [4.03, 4.34, 9.19], [8.94, 10.48, 9.45], [3.89, 3.44, 6.85], [2.19, 3.17, 4.57], [2.41, 2.89, 0.14], [8.56, 3.14, 6.83], [10.3, 0.97, 6.72], [2.64, 10.13, 1.35], [4.21, 6.05, 6.4], [2.96, 4.23, 2.38], [2.1, 9.17, 3.75], [7.18, 10.28, 0.09], [5.74, 6.03, 10.22], [2.26, 0.37, 10.57], [9.08, 5.16, 2.91], [6.32, 1.04, 9.93], [1.95, 8.97, 8.36], [9.33, 0.29, 0.72], [7.14, 7.11, 2.88], [3.46, 6.93, 9.14], [3.64, 9.42, 10.26], [1.76, 4.68, 7.88], [0.4, 8.82, 1.73], [4.65, 0.04, 0.36], [6.34, 4.53, 6.44], [5.6, 7.67, 8.01], [11.24, 3.73, 3.27], [1.72, 7.77, 10.77], [7.74, 8.14, 9.66], [4.54, 4.34, 4.49], [0.67, 5.95, 0.86], [2.35, 2.32, 8.85], [2.6, 7.44, 1.87]], "Si": [[2.72, 8.27, 9.6], [5.33, 2.21, 1.87], [8.69, 6.68, 2.5], [0.59, 3.01, 4.58], [1.94, 8.88, 2.04], [9.62, 6.34, 8.56], [3.71, 8.92, 4.42], [2.09, 6.6, 0.56], [0.21, 4.5, 7.46], [3.37, 3.98, 0.85], [4.21, 5.74, 9.97], [4.95, 7.49, 6.58], [10.27, 3.03, 10.3], [1.99, 9.11, 6.78], [6.21, 0.26, 0.11], [7.66, 8.63, 5.96], [3.27, 10.64, 11.25], [7.53, 4.25, 7.51], [1.78, 1.9, 10.33], [9.94, 3.87, 2.29], [8.81, 10.43, 11.08], [11.24, 0.27, 5.55], [10.54, 7.56, 6.68], [10.08, 2.59, 7.06], [7.29, 2.26, 9.68], [9.28, 9.09, 4.26], [0.7, 9.4, 4.87], [10.49, 5.68, 0.19], [4.77, 4.56, 6.05], [10.19, 8.29, 1.39], [2.99, 3.66, 8.18], [3.52, 3.36, 3.66], [6.42, 8.27, 3.86], [8.59, 9.08, 8.67]]}}, "density": {"method": "The volume that VASP's r²SCAN+rVV10 gave after the learned potential's quench.", "known_error": "It was 4% from the measured density (root mean square) in 45 oxide glasses and dense films.", "g_per_cm3": 2.24}, "thermal_conductivity": {"method": "Calculated by the harmonic theory of Allen and Feldman, in r²SCAN+rVV10 without spin, by our plane-wave PAW DFT code. That relaxed the cell's atoms again at its volume, to 0.003 eV/Å, and found its force constants by perturbation theory, at 500 eV and Γ. They were interpolated to 4×4×4 wavevectors, with the long-ranged forces of the Born charges. A mode's diffusivity sums its couplings to the others by the heat flux, and we gave that sum's delta function a Gaussian's standard deviation of 1.7 meV, which is four spacings of the lower half of the modes. The modes have Bose–Einstein statistics, and the structure is frozen at every temperature. Anharmonicity, the long free paths of sound waves, any electrons' heat and a film's interfaces are left out.", "known_error": "It usually reads low, and it failed its check on films. For about 55 bulk oxide glasses at room temperature, it gave a median 0.8 of the measured value, and 0.65 to 1.1 for eight in ten. About a quarter of those were measured as diffusivities, which we multiplied by our own heat capacities. For 19 oxide and nitride films the median was 0.8 too, but that range was 0.5 to 1.6, and it predicted the changes between one laboratory's films no better than assuming none. In–Zn and In–Ga–Zn oxides read 0.45 to 0.75, and no oxide of Hf or Zr could be checked. Other temperatures are nearly unchecked, and the cold values can be much lower still, as Si₃N₄'s was at 100 K.", "at_300_k_w_per_m_k": 0.911, "along_x_y_and_z_at_300_k_w_per_m_k": [0.997, 0.855, 0.882], "by_temperature_w_per_m_k": {"100 K": 0.411, "150 K": 0.599, "200 K": 0.735, "250 K": 0.835, "300 K": 0.911, "400 K": 1.02, "500 K": 1.08, "600 K": 1.12}}, "dielectric_response": {"method": "Perturbation theory in r²SCAN+rVV10 by our DFT code, on a shifted 2×2×2 mesh, with the ions' part from the harmonic modes at Γ. One soft mode can dominate that part in a cell.", "known_error": "These weren't themselves checked against measurements. In 356 oxide cells both constants were a median 2% above those of a method in VASP, whose static constant erred by about 25% against measured oxides. That one was 1.6 to 1.8 times too high for five of nine films with much La or Zr, and only 0.4 to 0.6 of the four highest measured constants, those of Nb₂O₅, SrTa₂O₆, LaLuO₃ and a bismuth borate.", "electronic_dielectric_constant": 2.5, "static_dielectric_constant": 4.48, "mean_born_charges_e": {"Al": 2.54, "N": -1.98, "O": -1.7, "Si": 3.07}}, "run_times": ["r²SCAN+rVV10 relaxation, perturbation theory with a field and Allen–Feldman sums in our DFT code (97 atoms): 414 s on 16 vCPUs (AMD EPYC)."]}